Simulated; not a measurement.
{"material": "Os(0001) on Mo₂C(111) (ζ-Fe₂N structure)", "family": "metal films on conducting carbides and nitrides", "design": {"metal": "Os(0001)", "substrate": "Mo2C(111)"}, "interface": "Os(0001) on Mo₂C(111) (ζ-Fe₂N structure)", "metal_structure": "hcp", "model": "A clean film on a clean face, at 0 K. It is strained to a common cell with at least six of its atoms to a layer, and never to a smaller one or a multiple of that, even where the two lattices match, so it usually meets the face at many different sites. The work of adhesion is the work to part them, or twice the metal's surface energy if that is less. The contact angle follows from it by the Young–Dupré equation.", "method": "r²SCAN+rVV10 with PAW at 450 eV, in the DFT code. The learned potential PET-MAD searched for the face's reconstruction and the film's placing, and DFT relaxed the lowest that it found, with the ceramic's lower half held and the film's outer layers rigid. There is no dipole correction. Each material's crystal and surface energy, and an insulator's band edges, were calculated once beforehand, and aren't among this design's timed runs.", "check_against_measurements": {"summary": "The work of adhesion was compared with published wetting, mostly read at second hand (Samsonov 1980, Xiao 1996, Nicholas 1998, Frage 2002, and others). Nearly all is of liquid drops, whose works were divided by 0.78, the median ratio of the liquids' measured tensions to the calculated surface energies. Only six pairs on these crystals were scored, too few for a verdict. Changes between Ag, Cu, Co and Ni on TiN were 0.89 J/m² off, against 1.68 for predicting none. The one change of substrate was 2.7 J/m² off, against a single doubtful angle for Co on ZrN, so the least change is supported only for a change of metal. On TiN and TiC, Ag, Cu, Co and Sn came out 0.5 to 1.2 J/m² too high. Pairs that reacted in the laboratory or were disputed were left out, though some are allowed here, such as Co on TiC. The angle was not scored, and the height is unchecked. Those six are all on the rock salt structure. Two that were found later, Cu on Mo₂C and Ag on Ti₂SnC, were missed by 0.1 and 0.2 J/m². The second was calculated to wet fully, so its value is just twice silver's surface energy. The other structures are unchecked, as are films of Sb, Bi and compounds.", "properties": {"work of adhesion": {"bar": "missed, with an error in a change of 1.30 J/m² where at most 0.45 was allowed, on 4 independent changes where 8 were needed", "least_change_taken_as_resolved": "1.5 J/m²"}}}, "work_of_adhesion_J_per_m2": 4.2, "work_to_part_J_per_m2": 4.2, "work_to_part_before_sides_relax_J_per_m2": 5.07, "work_to_part_by_PET_MAD_J_per_m2": 3.44, "given_back_as_sides_relax_J_per_m2": {"film": 0.35, "ceramic": 0.52}, "contact_angle_degrees": 81, "metal_surface_energy_J_per_m2": 3.64, "ceramic_surface_energy_mean_of_both_faces_J_per_m2": 3.09, "first_layer_above_highest_ceramic_atom_angstrom": 1.76, "first_layer_to_nearest_ceramic_atom": {"Os–Mo": {"least_angstrom": 2.42, "mean_angstrom": 2.67, "film_atoms": 15, "film_atoms_near_the_least": 11, "near_means_within_angstrom": 0.35}, "Os–C": {"least_angstrom": 2.23, "mean_angstrom": 3.13, "film_atoms": 15, "film_atoms_near_the_least": 2, "near_means_within_angstrom": 0.35}}, "in_the_top_angstrom_of_a_cell_of_the_bare_face": "3 Mo and 2 C", "area_angstrom2": 98.0, "film_principal_strains": [0.0404, -0.0277], "angle_as_laid_between_film_shortest_in_plane_bond_and_face_shortest_repeat_degrees": 0.0, "k_mesh": [3, 2, 1], "crystals": ["Mo₂C is indexed in Pbcn, with a = 4.718 Å, b = 6.040 Å, c = 5.197 Å, as DFT relaxed it. It started from the Materials Project's entry mp-1552, which PET-MAD relaxed first."], "structure_relaxed_by_PET_MAD": {"cell_angstrom": [[3.848, 6.978, 0.0], [-10.191, 6.978, 0.0], [0.0, 0.0, 27.606]], "elements": ["Mo", "Mo", "Mo", "Mo", "Mo", "Mo", "C", "C", "C", "C", "Mo", "Mo", "Mo", "Mo", "C", "C", "C", "C", "Mo", "Mo", "Mo", "Mo", "Mo", "Mo", "Mo", "Mo", "Mo", "Mo", "Mo", "Mo", "C", "C", "C", "C", "Mo", "Mo", "Mo", "Mo", "C", "C", "C", "C", "Mo", "Mo", "Mo", "Mo", "Mo", "Mo", "Mo", "Mo", "Mo", "Mo", "Mo", "Mo", "C", "C", "C", "C", "Mo", "Mo", "Mo", "Mo", "C", "C", "C", "C", "Mo", "Mo", "Mo", "Mo", "Mo", "Mo", "Os", "Os", "Os", "Os", "Os", "Os", "Os", "Os", "Os", "Os", "Os", "Os", "Os", "Os", "Os", "Os", "Os", "Os", "Os", "Os", "Os", "Os", "Os", "Os", "Os", "Os", "Os", "Os", "Os", "Os", "Os", "Os", "Os", "Os", "Os", "Os", "Os", "Os", "Os", "Os", "Os", "Os", "Os", "Os", "Os", "Os", "Os", "Os", "Os", "Os", "Os", "Os", "Os", "Os", "Os", "Os", "Os", "Os", "Os", "Os"], "positions_angstrom": [[-7.443, 7.814, 5.5], [-0.423, 7.814, 5.5], [-4.638, 7.441, 6.064], [2.382, 7.441, 6.064], [-2.413, 5.487, 6.278], [-5.585, 12.465, 6.278], [-6.003, 9.079, 6.064], [-2.832, 2.102, 6.064], [2.575, 5.328, 6.086], [-4.445, 5.328, 6.086], [0.549, 5.262, 6.608], [-6.471, 5.262, 6.608], [-7.503, 10.36, 6.91], [-4.332, 3.382, 6.91], [0.608, 3.217, 6.891], [-2.564, 10.195, 6.891], [-0.928, 6.743, 7.039], [-7.948, 6.743, 7.039], [-4.608, 10.121, 7.264], [-1.436, 3.144, 7.264], [-9.464, 8.181, 7.472], [-2.444, 8.181, 7.472], [-6.464, 7.887, 8.03], [0.555, 7.887, 8.03], [2.688, 6.031, 8.271], [-4.332, 6.031, 8.271], [-1.433, 5.739, 8.809], [-4.605, 12.717, 8.809], [0.778, 3.809, 9.06], [-2.394, 10.786, 9.06], [-9.906, 7.17, 9.286], [-2.886, 7.17, 9.286], [-1.3, 3.682, 9.286], [-4.472, 10.659, 9.286], [-6.55, 10.526, 9.51], [-3.379, 3.549, 9.51], [-4.314, 8.626, 9.86], [-1.151, 1.654, 9.886], [-6.381, 8.494, 10.103], [0.62, 8.508, 10.122], [2.221, 5.015, 10.033], [-4.797, 4.965, 10.087], [-8.47, 8.359, 10.269], [-1.46, 8.355, 10.317], [0.774, 6.446, 10.538], [-6.226, 6.426, 10.516], [-6.528, 13.124, 11.063], [-3.362, 6.149, 11.062], [-1.157, 4.266, 11.332], [-4.358, 11.322, 11.255], [1.786, 3.912, 11.74], [-5.232, 3.93, 11.893], [-6.278, 8.911, 12.159], [0.752, 8.976, 12.182], [0.296, 5.44, 12.24], [-6.756, 5.522, 12.23], [-8.322, 8.864, 12.357], [-1.317, 8.864, 12.37], [-0.181, 1.736, 12.48], [-3.359, 8.713, 12.74], [-1.135, 6.883, 13.027], [-8.267, 6.885, 13.028], [3.756, 6.789, 13.314], [-3.202, 6.688, 13.145], [-4.904, 10.144, 12.968], [-1.59, 3.078, 13.255], [1.747, 6.568, 13.304], [-5.259, 6.483, 13.372], [-6.323, 11.576, 13.447], [-3.015, 4.602, 13.371], [0.133, 4.18, 13.843], [-3.432, 11.325, 13.783], [-13.791, 16.9, 15.787], [-15.318, 19.352, 15.647], [-8.024, 12.268, 15.604], [-9.56, 14.701, 15.5], [-10.994, 17.03, 15.619], [-12.478, 19.353, 15.765], [-13.955, 21.658, 15.566], [-6.708, 14.606, 15.408], [-8.261, 17.025, 15.49], [-9.827, 19.417, 15.698], [-11.265, 21.702, 15.684], [-16.638, 17.0, 15.663], [-5.306, 16.806, 15.709], [-7.098, 19.469, 15.679], [-12.304, 14.73, 15.622], [-12.342, 16.248, 17.806], [-13.946, 18.59, 17.812], [-16.733, 18.591, 17.776], [-8.083, 13.924, 17.684], [-9.577, 16.256, 17.724], [-11.092, 18.558, 17.794], [-12.654, 20.928, 17.812], [-15.46, 20.939, 17.729], [-6.83, 16.228, 17.726], [-8.331, 18.574, 17.75], [-9.846, 20.947, 17.812], [-15.253, 16.275, 17.85], [-14.115, 23.22, 17.835], [-5.53, 18.561, 17.753], [-10.877, 13.965, 17.79], [-13.836, 17.025, 19.95], [-15.361, 19.351, 19.95], [-7.978, 12.374, 19.95], [-9.503, 14.699, 19.95], [-11.028, 17.025, 19.95], [-12.553, 19.351, 19.95], [-14.078, 21.677, 19.95], [-6.695, 14.699, 19.95], [-8.22, 17.025, 19.95], [-9.745, 19.351, 19.95], [-11.27, 21.677, 19.95], [-16.644, 17.025, 19.95], [-5.412, 17.025, 19.95], [-6.937, 19.351, 19.95], [-12.31, 14.699, 19.95], [-12.391, 16.25, 22.106], [-13.916, 18.576, 22.106], [-16.724, 18.576, 22.106], [-8.058, 13.924, 22.106], [-9.583, 16.25, 22.106], [-11.108, 18.576, 22.106], [-12.634, 20.902, 22.106], [-15.442, 20.902, 22.106], [-6.776, 16.25, 22.106], [-8.301, 18.576, 22.106], [-9.826, 20.902, 22.106], [-15.199, 16.25, 22.106], [-14.159, 23.227, 22.106], [-5.493, 18.576, 22.106], [-10.866, 13.924, 22.106]]}, "structure_relaxed_by_DFT": {"cell_angstrom": [[3.848, 6.978, 0.0], [-10.191, 6.978, 0.0], [0.0, 0.0, 27.606]], "elements": ["Mo", "Mo", "Mo", "Mo", "Mo", "Mo", "C", "C", "C", "C", "Mo", "Mo", "Mo", "Mo", "C", "C", "C", "C", "Mo", "Mo", "Mo", "Mo", "Mo", "Mo", "Mo", "Mo", "Mo", "Mo", "Mo", "Mo", "C", "C", "C", "C", "Mo", "Mo", "Mo", "Mo", "C", "C", "C", "C", "Mo", "Mo", "Mo", "Mo", "Mo", "Mo", "Mo", "Mo", "Mo", "Mo", "Mo", "Mo", "C", "C", "C", "C", "Mo", "Mo", "Mo", "Mo", "C", "C", "C", "C", "Mo", "Mo", "Mo", "Mo", "Mo", "Mo", "Os", "Os", "Os", "Os", "Os", "Os", "Os", "Os", "Os", "Os", "Os", "Os", "Os", "Os", "Os", "Os", "Os", "Os", "Os", "Os", "Os", "Os", "Os", "Os", "Os", "Os", "Os", "Os", "Os", "Os", "Os", "Os", "Os", "Os", "Os", "Os", "Os", "Os", "Os", "Os", "Os", "Os", "Os", "Os", "Os", "Os", "Os", "Os", "Os", "Os", "Os", "Os", "Os", "Os", "Os", "Os", "Os", "Os", "Os", "Os"], "positions_angstrom": [[-7.443, 7.814, 5.5], [-0.423, 7.814, 5.5], [-4.638, 7.441, 6.064], [2.382, 7.441, 6.064], [-2.413, 5.487, 6.278], [-5.585, 12.465, 6.278], [-6.003, 9.079, 6.064], [-2.832, 2.102, 6.064], [2.575, 5.328, 6.086], [-4.445, 5.328, 6.086], [0.549, 5.262, 6.608], [-6.471, 5.262, 6.608], [-7.503, 10.36, 6.91], [-4.332, 3.382, 6.91], [0.608, 3.217, 6.891], [-2.564, 10.195, 6.891], [-0.928, 6.743, 7.039], [-7.948, 6.743, 7.039], [-4.608, 10.121, 7.264], [-1.436, 3.144, 7.264], [-9.464, 8.181, 7.472], [-2.444, 8.181, 7.472], [-6.464, 7.887, 8.03], [0.555, 7.887, 8.03], [2.688, 6.031, 8.271], [-4.332, 6.031, 8.271], [-1.433, 5.739, 8.809], [-4.605, 12.717, 8.809], [0.778, 3.809, 9.06], [-2.394, 10.786, 9.06], [-9.906, 7.17, 9.286], [-2.886, 7.17, 9.286], [-1.3, 3.682, 9.286], [-4.472, 10.659, 9.286], [-6.55, 10.526, 9.51], [-3.379, 3.549, 9.51], [-4.295, 8.64, 9.904], [-1.139, 1.661, 9.885], [-6.381, 8.506, 10.1], [0.634, 8.516, 10.122], [2.223, 5.006, 10.05], [-4.809, 4.958, 10.081], [-8.482, 8.358, 10.3], [-1.463, 8.382, 10.311], [0.759, 6.435, 10.522], [-6.243, 6.43, 10.499], [-6.518, 13.137, 11.084], [-3.342, 6.107, 11.035], [-1.144, 4.274, 11.312], [-4.382, 11.376, 11.241], [1.781, 3.924, 11.751], [-5.228, 3.943, 11.874], [-6.289, 8.949, 12.157], [0.75, 8.989, 12.182], [0.303, 5.466, 12.227], [-6.745, 5.548, 12.213], [-8.328, 8.875, 12.389], [-1.316, 8.872, 12.377], [-0.181, 1.752, 12.506], [-3.382, 8.704, 12.605], [-1.136, 6.898, 13.014], [-8.25, 6.896, 13.028], [3.771, 6.79, 13.354], [-3.201, 6.706, 13.083], [-4.87, 10.163, 12.949], [-1.61, 3.103, 13.256], [1.751, 6.604, 13.31], [-5.254, 6.517, 13.382], [-6.347, 11.522, 13.447], [-3.039, 4.626, 13.386], [0.094, 4.214, 13.835], [-3.346, 11.273, 13.755], [-13.827, 16.93, 15.761], [-15.299, 19.365, 15.595], [-8.034, 12.313, 15.586], [-9.584, 14.718, 15.453], [-11.032, 17.095, 15.564], [-12.488, 19.402, 15.727], [-13.975, 21.69, 15.538], [-6.718, 14.676, 15.374], [-8.31, 17.054, 15.479], [-9.849, 19.448, 15.686], [-11.284, 21.736, 15.663], [-16.665, 17.03, 15.646], [-5.313, 16.836, 15.663], [-7.147, 19.51, 15.642], [-12.3, 14.758, 15.614], [-12.367, 16.286, 17.776], [-13.958, 18.624, 17.777], [-16.735, 18.619, 17.735], [-8.094, 13.951, 17.67], [-9.596, 16.285, 17.702], [-11.117, 18.593, 17.77], [-12.669, 20.949, 17.785], [-15.478, 20.953, 17.695], [-6.829, 16.266, 17.7], [-8.336, 18.607, 17.742], [-9.859, 20.976, 17.798], [-15.27, 16.304, 17.824], [-14.148, 23.256, 17.808], [-5.552, 18.599, 17.715], [-10.893, 13.99, 17.759], [-13.848, 17.053, 19.877], [-15.374, 19.379, 19.877], [-7.99, 12.402, 19.877], [-9.515, 14.728, 19.877], [-11.04, 17.053, 19.877], [-12.566, 19.379, 19.877], [-14.091, 21.705, 19.877], [-6.707, 14.728, 19.877], [-8.232, 17.053, 19.877], [-9.758, 19.379, 19.877], [-11.283, 21.705, 19.877], [-16.656, 17.053, 19.877], [-5.425, 17.053, 19.877], [-6.95, 19.379, 19.877], [-12.323, 14.728, 19.877], [-12.404, 16.278, 22.033], [-13.929, 18.604, 22.033], [-16.737, 18.604, 22.033], [-8.071, 13.952, 22.033], [-9.596, 16.278, 22.033], [-11.121, 18.604, 22.033], [-12.646, 20.93, 22.033], [-15.454, 20.93, 22.033], [-6.788, 16.278, 22.033], [-8.313, 18.604, 22.033], [-9.838, 20.93, 22.033], [-15.212, 16.278, 22.033], [-14.172, 23.256, 22.033], [-5.505, 18.604, 22.033], [-10.879, 13.952, 22.033]]}, "run_times": ["search of a film's placings with PET-MAD (132 atoms): 137 s on 16 vCPUs (AMD EPYC).", "r²SCAN+rVV10 relaxation of a slab, 5 runs (60 to 132 atoms): 35 to 354 s each on 16 vCPUs (AMD EPYC, Intel Xeon)."]}